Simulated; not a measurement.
{"formula": "Cr2FeZnN", "space_group": "P4/mmm", "property": "plasma frequency and Fermi velocity", "method": {"name": "r²SCAN", "program": "The DFT code and BoltzTraP2 26.3.1", "known_error": "In our tests on 28 metals, its plasma frequencies missed the measured ones by 13% in the median and were mostly too high, most of all in the magnets Fe and FeSn, at 1.7 and 2.6 times the measured."}, "notes": ["BoltzTraP2 interpolated the bands from 405 irreducible k-points. The sums over the Fermi surface are at 300 K, without spin–orbit coupling. The plasma frequency is Drude's, unscreened. All electrons are taken to have one mean free path λ, which isn't calculated. Correlations that make electrons heavier are left out.", "These are the figures of the magnetic order that is given, and can change much with that order.", "The remaining notes are on the crystal's structure and ground state.", "r²SCAN can give a metal moments that are too large, or that the real one lacks, and can choose the wrong order.", "r²SCAN puts the magnetic metals Cr, Fe and Co too low in energy beside many of their compounds, so this crystal's energy above the hull may be too high."], "caution": "The crystal's structure or ground state is in some doubt; see the notes after the results.", "structure": {"cell": {"a": 3.977, "c": 3.744}, "sites": [["Cr", "2e", 0, 0.5, 0.5], ["Fe", "1a", 0, 0, 0], ["Zn", "1c", 0.5, 0.5, 0], ["N", "1b", 0, 0, 0.5]], "relaxed_in": "r²SCAN", "starting_structure": "a calculated one from the Alexandria database"}, "values": {"plasma_frequency_eV": 2.64, "rms_fermi_velocity_1e5_m_per_s": 2.51, "resistivity_times_mean_free_path_1e-16_ohm_m2": 18.6, "lowest_plasma_frequency_eV": 0.66, "highest_plasma_frequency_eV": 3.2, "resistivity_times_mean_free_path_along_best_axis_1e-16_ohm_m2": 12.7, "resistivity_times_mean_free_path_along_worst_axis_1e-16_ohm_m2": 261}, "ground_state": {"method": "r²SCAN", "program": "dft", "energy_above_hull_meV_per_atom": 186, "magnetic_order": "antiferromagnetic"}, "notes_on_the_results": {"notes": ["The plasma frequency is 3.20 eV in the ab plane and 0.66 along c, with a root mean square of 2.64. On their own k-mesh, these sums have 0.50 states per eV and atom at the Fermi level.", "The resistivity times λ is 12.7 × 10⁻¹⁶ Ω m² in the ab plane and 261 along c, with a harmonic mean of 18.6.", "The remaining notes are on the crystal's structure and ground state.", "In its magnetic order, a distortion shifts atoms by up to 0.07 Å, which is averaged out in the structure that is given."]}, "run_times": {"this_property": ["r²SCAN single point with band energies, 5 runs (10 atoms, 784 k-points, spin-polarised): from 14 s (bands at 72 k-points) to 60 s (bands at 320 k-points) on 16 vCPUs, summing to 2.6 min.", "BoltzTraP2, band interpolation and Boltzmann transport, 3 runs (10 atoms, 14 bands): from 6 s (72 irreducible k-points) to 8 s (405 irreducible k-points) on 4 vCPUs (AMD EPYC), summing to 21 s.", "Together these used 43 vCPU-minutes."]}}